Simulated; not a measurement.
{"formula": "LiCdPdF6", "space_group": "P4_2nm", "property": "effective masses", "method": {"name": "r²SCAN without spin–orbit coupling or phonons, as the bare bands' conductivity masses, averaged over each edge's carriers at 300 K", "program": "The DFT code and BoltzTraP2 26.3.1", "known_error": "We have no test on magnets or on bands as narrow as its holes', whose masses depend strongly on the functional, and whose real carriers often hop as small polarons."}, "notes": ["A carrier's mass is the harmonic mean over directions.", "The distance to the next band is the least at one k-point, among the states within 0.1 eV of the edge.", "A density-of-states mass is that of one band with both spins which would hold as many carriers.", "The moments are held in their order, which a real crystal may have lost at 300 K. Another order, even of nearly the same energy, can halve or double a heavy mass.", "Values are capped at 50 mₑ. A heavier mass is only rough, and the interpolation's noise can make it far too light.", "The remaining notes are on the crystal's structure and ground state.", "r²SCAN can choose the wrong magnetic order, or give one to a crystal that really has none."], "caution": "Some of these results are doubtful; see the notes after them.", "structure": {"cell": {"a": 4.794, "c": 10.004}, "sites": [["Li", "2a", 0, 0, 0], ["Cd", "2a", 0, 0, 0.3454], ["Pd", "2a", 0, 0, 0.6745], ["F", "4c", 0.1833, 0.1833, 0.8422], ["F", "4c", 0.2058, 0.2058, 0.5198], ["F", "4c", 0.2146, 0.2146, 0.1706]], "relaxed_in": "r²SCAN", "starting_structure": "a calculated one from the Alexandria database"}, "values": {"electron_mass_mₑ": 2.8, "electron_masses_by_direction_mₑ": {"in the ab plane": 1.9, "along c": 19}, "electron_density_of_states_mass_mₑ": 2.0, "effective_density_of_conduction_states_at_300_K_per_cm3": 7e+19, "conduction_bottom_at": "A", "distance_to_the_next_conduction_band_of_its_spin_eV": 0.0, "distance_to_the_conduction_bottom_of_the_other_spin_eV": 0.55, "hole_mass_mₑ": "over 50", "hole_masses_by_direction_mₑ": {"in the ab plane": "over 50", "along c": "over 50"}, "hole_density_of_states_mass_mₑ": 27, "effective_density_of_valence_states_at_300_K_per_cm3": 3.6e+21, "valence_top_at": "X", "distance_to_the_next_valence_band_of_its_spin_eV": 0.0, "distance_to_the_valence_top_of_the_other_spin_eV": 1.01}, "ground_state": {"method": "r²SCAN", "program": "dft", "energy_above_hull_meV_per_atom": 52, "magnetic_order": "ferromagnetic", "kind_of_order_is_decided_in_this_method": false}, "notes_on_the_results": {"notes": ["Holes, whose edge lies at X: 74 mₑ in the ab plane and 85 along c, with a harmonic mean of 77. Their density-of-states mass, that of one band with both spins which would hold as many carriers as all their valleys do, is 27.3 mₑ. Two bands of one spin meet at the edge, to within 5 meV. The other spin's edge lies about 1.01 eV lower.", "The gap of these bands, 0.73 eV, is well under HSE06's, 2.40, so their edges may be other states than the real ones, or have other shapes.", "The remaining notes are on the crystal's structure and ground state.", "The magnetic order is undecided, since the lowest states are too close to rank with confidence.", "Without a U, the gap in r²SCAN of a compound with moments on an open d shell can be several times too narrow."]}, "run_times": {"this_property": ["r²SCAN single point with band energies, 6 runs (18 atoms, 200 k-points, spin-polarised): from 13 s (bands at 1 k-point) to 2.4 min (bands at 320 k-points) on 16 vCPUs (Intel Xeon), summing to 5.6 min.", "BoltzTraP2, band interpolation and Boltzmann transport (18 atoms, 4 bands, 267 irreducible k-points): 5 s on 4 vCPUs (AMD EPYC).", "Together these used 90 vCPU-minutes."]}}